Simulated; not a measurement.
{"formula": "V0.733Mn0.267B", "space_group": "Cmcm", "property": "random alloy", "of": {"alloy": "V1-xMnxB", "x": 0.267}, "method": {"name": "r²SCAN on a special quasirandom cell of 60 atoms, at 0 K and without the entropy of mixing", "program": "The DFT code, and icet 4.0 for the arrangement", "known_error": "We have no test on such alloys, and in our tests on eight alloys of two metals, the mixing energy missed the measured or fitted one by 17 meV per atom on average, and by 48 in Cu–Au."}, "notes": ["The cell's spins were started in the ferromagnetic order that was found for MnB. No other start was tried, so a lower state may exist, and a real alloy's spins may be disordered. The mixing energy is taken from each end member's own lowest state, which for VB has no moments.", "In our tests on metals, r²SCAN made strong magnets' moments 14% too large on average, and gave moments to many that have no magnetic order, which can also shift a mixing energy.", "The distances are means over each shared site's 7 nearest atoms.", "The formation energy is relative to bcc V, antiferromagnetic δ-Mn (lower in r²SCAN than its usual form) and α-rhombohedral B."], "structure": {"cell": {"a": 3.02, "b": 7.948, "c": 2.946}, "sites": [[{"V": 0.733, "Mn": 0.267}, "4c", 0, 0.1467, 0.25], ["B", "4c", 0, 0.4368, 0.25]], "relaxed_in": "r²SCAN", "starting_structure": "one between the relaxed VB and MnB, both begun in the structure of VB, which is a measured one from the Crystallography Open Database"}, "values": {"mixing_energy_meV_per_atom": 39.8, "interaction_parameter_eV_per_shared_site": 0.407, "formation_energy_eV_per_atom": -0.755, "net_spin_moment_μB_per_atom": 0.27, "mean_sizes_of_spin_moments_in_atomic_spheres_μB": {"V": 0.05, "Mn": 2.19}, "density_g_per_cm3": 5.9, "volume_Å3_per_atom": 8.84, "volume_above_vegards_law_percent": 0.5, "mean_nearest_neighbour_distances_Å": {"V–B": 2.24, "Mn–B": 2.23}}, "ground_state": {"method": "r²SCAN", "program": "dft", "energy_above_hull_meV_per_atom": 43}, "notes_on_the_results": {"notes": ["Among measured and predicted phases the hull is of VB (Cmcm) and MnB (Pnma), and lies 3 meV per atom below the end members in this structure, from which the mixing energy is taken.", "The mixing energy takes the end members on the cell's own k-points, and would be 39.7 meV per atom with them on their usual meshes. In our tests on small cells of metals, the k-points left errors of up to 4 meV per atom in the mixing energy.", "The structure is the supercell's average, in VB's symmetry, and the atoms lie up to 0.03 Å from its sites. A learned potential took the relaxation's first steps, and DFT finished it."]}, "run_times": {"this_property": ["r²SCAN single point, 31 runs: from 5 s (4 atoms, 864 k-points, light settings) to 13 s (8 atoms, 480 k-points, spin-polarised, light settings) on 4 vCPUs (AMD EPYC), summing to 4.5 min.", "r²SCAN single point, 9 runs: from 6 s (8 atoms, 486 k-points, spin-polarised, light settings) to 6.6 min (60 atoms, 180 k-points, spin-polarised) on 16 vCPUs, summing to 8.0 min.", "r²SCAN relaxation (4 atoms, 1,056 k-points, 6 steps): 9 s on 4 vCPUs (AMD EPYC).", "r²SCAN relaxation, 8 runs: from 10 s (4 atoms, 5,760 k-points, 5 steps) to 6.6 min (60 atoms, 100 k-points, spin-polarised, 5 steps) on 16 vCPUs (AMD EPYC), summing to 8.3 min.", "r²SCAN single point with band energies (4 atoms, 1,200 k-points, bands at 876 k-points): 9 s on 4 vCPUs (AMD EPYC).", "r²SCAN single point with band energies (4 atoms, 6,336 k-points, bands at 1,002 k-points, spin-polarised): 21 s on 16 vCPUs (AMD EPYC).", "The learned potential PET-OMat, first guess at the structure, which DFT may not use (4 atoms): 12 s on 4 vCPUs (AMD EPYC).", "The learned potential PET-OMat, relaxations of the shaken end members, with the choice of their supercell (60 atoms): 24 s on 4 vCPUs (AMD EPYC).", "icet and the learned potential PET-OMat, search for a special quasirandom structure, and its relaxation to start DFT from (60 atoms): 21 s on 4 vCPUs (AMD EPYC).", "Together these used 4.8 vCPU-hours.", "Its runs, timed or not, include those on its pure end members."]}}